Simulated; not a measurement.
{"formula": "Ag2PbInF8", "space_group": "P-1", "property": "effective masses", "method": {"name": "r²SCAN without spin–orbit coupling or phonons, as the bare bands' conductivity masses, averaged over each edge's carriers at 300 K", "program": "The DFT code and BoltzTraP2 26.3.1", "known_error": "Our tests don't cover masses that fail their checks, or that are from a gap under 0.1 eV."}, "notes": ["Carrier masses, by BoltzTraP2 on the DFT code's bands in r²SCAN without spin–orbit coupling, whose gap is 0.05 eV. They are averaged over the carriers in all of a band edge's valleys at 300 K, with one relaxation time. Below, k is in the reciprocal axes of the conventional cell. The figures in these notes are only a guide, and aren't given as values.", "The remaining notes are on the crystal's structure and ground state.", "r²SCAN can choose the wrong magnetic order, or give one to a crystal that really has none."], "caution": "Some of these results are doubtful; see the notes after them.", "values": {"electron_mass_mₑ": null, "hole_mass_mₑ": null}, "structure": {"cell": {"a": 4.272, "b": 5.478, "c": 7.5, "alpha": 92.6, "beta": 89.68, "gamma": 94.3}, "sites": [["Ag", "2i", 0.4822, 0.4954, 0.7452], ["Pb", "1a", 0, 0, 0], ["In", "1b", 0, 0, 0.5], ["F", "2i", 0.0683, 0.7668, 0.2751], ["F", "2i", 0.0633, 0.7642, 0.7075], ["F", "2i", 0.4284, 0.2288, 0.51], ["F", "2i", 0.4978, 0.2637, 0.0115]], "relaxed_in": "r²SCAN", "starting_structure": "a calculated one from the Alexandria database"}, "ground_state": {"method": "r²SCAN", "program": "dft", "energy_above_hull_meV_per_atom": 44, "magnetic_order": "ferromagnetic", "kind_of_order_is_decided_in_this_method": false}, "notes_on_the_results": {"notes": ["Electrons, whose edge lies at the zone-boundary point k = (0, 0.5, −0.5): 0.75 mₑ at 7° from c, 9.35 at 10° from the normal to the bc plane and 14.3 at 11° from b, with a harmonic mean of 1.99. Their density-of-states mass, that of one band with both spins which would hold as many carriers as all their valleys do, is 2.42 mₑ. At the edge's own wavevector, the next band of its spin lies 4.10 eV higher. Among the states within 0.1 eV of the edge, that vertical distance falls to about 3.16 eV. The other spin's edge lies about 3.17 eV higher.", "Holes, whose edge lies at a point near k = (0.36, −0.07, 0.33): 2.44 mₑ at 14° from c, 5.84 at 17° from [1−10] and 8.92 at 23° from [110], with a harmonic mean of 4.33. Their density-of-states mass, that of one band with both spins which would hold as many carriers as all their valleys do, is 5.14 mₑ. At the edge's own wavevector, the next band of its spin lies 0.57 eV lower. Among the states within 0.1 eV of the edge, that vertical distance falls to about 0.42 eV. The other spin's edge lies about 0.47 eV lower.", "With a gap under 0.1 eV the masses are unsure, since a slight error in the levels could close it, or change a light mass greatly.", "The remaining notes are on the crystal's structure and ground state.", "The magnetic order is undecided, since the lowest states are too close to rank with confidence.", "Without a U, the gap in r²SCAN of a compound with moments on an open d shell can be several times too narrow."]}, "run_times": {"this_property": ["r²SCAN single point with band energies, 6 runs (12 atoms, 576 k-points, spin-polarised): from 54 s (bands at 146 k-points) to 96 s (bands at 320 k-points) on 16 vCPUs (Intel Xeon), summing to 7.5 min.", "BoltzTraP2, band interpolation and Boltzmann transport (12 atoms, 4 bands, 679 irreducible k-points): 9 s on 4 vCPUs (AMD EPYC).", "Together these used 2.0 vCPU-hours."]}}